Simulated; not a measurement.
{"formula": "PaBr3", "space_group": "P-1", "property": "one free layer's structure and bands, and the energy to peel it off the crystal", "method": {"name": "r²SCAN+rVV10, with HSE06 for the gap that is marked so", "program": "dft", "known_error": "Layers with moments or a Hubbard U are all but untested against measurement, and in our tests of r²SCAN+rVV10 on others its exfoliation energies lay within the wide scatter of measurements for three crystals and 35% under the one measurement for a fourth, the gaps of 11 monolayers were on average a fifth narrower than tunnelling spectra give on a substrate (which itself narrows them), and the ionisation energies of three dichalcogenides were within 0.15 eV of the usual values on a substrate, so that with the narrow gaps their affinities came out 0.4 to 0.6 eV too large, while wide-gap BN's ionisation energy was 1.5 eV too small. Those tests were all without HSE06."}, "notes": ["Here k is in the reciprocal vectors of the layer's cell.", "The f electrons may fill other orbitals in each run in HSE06 or with spin–orbit coupling, which isn't checked, so those gaps are less sure.", "The layer's other figures leave out spin–orbit coupling.", "The free layer keeps the order of spins that it has within the crystal, and no other was tried.", "The shortest contact between the crystal's layers is Br–Br.", "The layer was relaxed with about 14 Å of vacuum between its images, keeping its symmetry, and wasn't tested for distortions or unstable vibrations. Its cell is converged to about 0.3% by its stress, with any steps made between relaxations in fixed cells.", "The space group and the ground state are the bulk crystal's, as are the sizes of the errors in the later notes, though their warnings about the method hold for the layer too.", "The remaining notes are on the crystal's structure and ground state.", "Few compounds of Pa have been made, so a missing competing phase is likelier than usual.", "A partly filled 5f shell has several states in r²SCAN, and a calculation can end in one that is up to 0.1 eV per atom above the lowest, with another gap and another ranking of the magnetic orders. An order of the 5f electrons can distort a crystal far more here than it really does: in our tests it strained a cubic one by 3.5%.", "r²SCAN puts the filled 5f levels of protactinium too high and the empty ones too low, so the real gap may be much wider than r²SCAN's, as it was by 1.5 to 2 eV in our tests of three dioxides.", "With spin–orbit coupling a gap in r²SCAN+rVV10 is usually too narrow, so it needn't be nearer the real one than the gap without.", "r²SCAN+rVV10 can choose the wrong magnetic order, or give one to a crystal that really has none."], "caution": "Some of these results are doubtful; see the notes after them.", "structure": {"free_layer": {"layer_group_in_its_standard_setting": "c2/m11", "cell": {"a": 6.715, "b": 6.936, "gamma": 118.95}, "columns": ["element", "x", "y", "height_Å", "moment_within_its_sphere_μB"], "atoms": [["Pa", 0.1824, 0.3648, 0.0, 1.43], ["Pa", 0.8176, 0.6352, 0.0, 1.43], ["Br", 0.1689, 0.6735, -1.84, -0.02], ["Br", 0.4954, 0.3265, -1.84, -0.02], ["Br", 0.8328, 0.0, -1.545, -0.02], ["Br", 0.1672, 0.0, 1.545, -0.02], ["Br", 0.5046, 0.6735, 1.84, -0.02], ["Br", 0.8311, 0.3265, 1.84, -0.02]], "relaxed_in": "r²SCAN+rVV10"}, "bulk_crystal": {"cell": {"a": 6.695, "b": 6.96, "c": 7.063, "alpha": 100.45, "beta": 98.84, "gamma": 118.73}, "sites": [["Pa", "2i", 0.1814, 0.3622, 0.0015], ["Br", "2i", 0.0842, 0.9212, 0.7625], ["Br", "2i", 0.2633, 0.7683, 0.2706], ["Br", "2i", 0.4102, 0.5856, 0.7299]], "relaxed_in": "r²SCAN+rVV10", "starting_structure": "a calculated one from the Open Quantum Materials Database"}}, "values": {"exfoliation_energy_meV_per_Å2": 11.9, "exfoliation_energy_meV_per_atom": 61, "exfoliation_energy_from_a_better_stacking_meV_per_Å2": 12.2, "layer_band_gap_eV": 0.44, "layer_gap_is_direct": true, "layer_valence_top_at": "k = (0, 0.5)", "layer_conduction_bottom_at": "k = (0, 0.5)", "layer_band_gap_hse06_eV": 1.16, "layer_band_gap_with_spin_orbit_eV": 0.33, "layer_ionisation_energy_eV": 4.48, "layer_electron_affinity_eV": 4.04, "layer_magnetic_order": "ferromagnetic", "layer_net_moment_μB_per_formula_unit": 2.0, "layer_thickness_between_outermost_nuclei_Å": 3.68, "layer_strain_when_freed_percent": {"least": -0.6, "greatest": 0.3}, "layer_spacing_in_the_crystal_Å": 6.67, "shortest_contact_between_layers_Å": 3.76}, "ground_state": {"method": "r²SCAN+rVV10", "program": "dft", "energy_above_hull_meV_per_atom": 84, "magnetic_order": "ferromagnetic", "kind_of_order_is_decided_in_this_method": false}, "notes_on_the_results": {"notes": ["By an estimate from runs of rigid layers, the crystal would gain 0.3 meV/Å² by sliding its layers to another stacking.", "Where the edges lie is less sure than the gap, since other valleys may come close.", "In HSE06, by the DFT code, at the same positions and without spin–orbit coupling, the layer's gap is 1.16 eV. The crystal's gap in HSE06 is 0.99 eV.", "In the DFT code's r²SCAN+rVV10, the layer's gap is 0.33 eV with spin–orbit coupling and 0.44 eV without. The gaps alone don't show whether it has inverted the bands. The run with the coupling was started with the spins along the layer's normal.", "The layer keeps about the crystal's gap, which suggests that its f electrons fill the same orbitals. If they don't, the exfoliation energy may be far off.", "The remaining notes are on the crystal's structure and ground state.", "The crystal's relaxation began in space group C2/m with 8 atoms in the primitive cell, and didn't keep that symmetry.", "The crystal lies 84 meV per atom above another structure of this formula, one built by analogy with a form of NpBr₃, in space group Cmcm.", "The ground state's moments on protactinium are the spins alone, without the orbital moments that spin–orbit coupling brings. The real moments on protactinium, and their order, may be quite different, or they may vanish.", "The magnetic order is undecided, since an order that lay near or below parallel spins in rougher runs has no final run on this structure."]}, "run_times": {"this_property": ["r²SCAN+rVV10 single point, 8 runs (16 atoms, spin-polarised): from 33 s to 60 s (both of those: 90 k-points) on 16 vCPUs, summing to 6.3 min.", "r²SCAN+rVV10 single point (8 atoms, 25 k-points, spin-polarised, cell with vacuum): 47 s on 4 vCPUs (Intel Xeon).", "r²SCAN+rVV10 relaxation in a fixed cell, 5 runs (16 atoms, 15 k-points, spin-polarised, cell with vacuum): from 28 s (4 steps) to 59 s (5 steps) on 16 vCPUs (Intel Xeon), summing to 3.6 min.", "r²SCAN+rVV10 single point with band energies, 5 runs (8 atoms, spin-polarised, cell with vacuum): from 11 s (16 k-points, bands at 14 k-points) to 42 s (25 k-points, bands at 43 k-points) on 16 vCPUs (Intel Xeon), summing to 2.6 min.", "HSE06 single point with band energies, 2 runs (8 atoms, 12 k-points, bands at 3 k-points, spin-polarised, cell with vacuum): 7.2 to 7.6 min each on 32 vCPUs (Intel Xeon).", "HSE06 single point with band energies, 2 runs (8 atoms, 3×3×3 k-mesh, bands at 4 k-points, spin-polarised): 4.7 to 5.2 min each on 16 vCPUs (Intel Xeon).", "PBEsol+U single point, 4 runs (8 atoms, spin-polarised): from 7 s (12 k-points) to 4.7 min (9 k-points, cell with vacuum) on 4 vCPUs, summing to 5.4 min.", "PBEsol+U search for the lowest filling of the orbitals, 2 runs (8 atoms, spin-polarised, light settings): 8 s (12 k-points) and 3.1 min (9 k-points, cell with vacuum) on 4 vCPUs.", "r²SCAN+rVV10+SOC single point with band energies, 2 runs (8 atoms, 16 k-points, cell with vacuum): 29 s (bands at 14 k-points) and 59 s (with a search for the band edges over many further k-points) on 16 vCPUs (Intel Xeon).", "Together these used 15 vCPU-hours."]}}